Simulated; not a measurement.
{"formula": "RhSeF", "space_group": "P3m1", "property": "large polarons", "method": {"name": "r²SCAN+rVV10, by Fröhlich's model and Feynman's solution of it, from the band masses, the Born charges and the vibrations at Γ, with the response to a field in r²SCAN", "program": "dft", "known_error": "In our tests on six simple semiconductors and halides, the electrons' coupling lay within 20% of the value that follows from measurements in five (listed by Devreese, arXiv:cond-mat/0004497) and was half of it in CuCl (whose measured phonon we took from memory), and holes, edges of d or f bands and compounds of Pb, Bi or Po weren't tested."}, "notes": ["Spin–orbit coupling is left out. Where an edge is made of the levels of Se, other than s levels, it can change that carrier's mass severalfold, and the other values change with the mass.", "Masses are in electron masses, at the polar phonons' energy from each band edge, and α is the Fröhlich coupling. The model leaves out short-range forces, which can trap a carrier whatever its α."], "caution": "Some of these results are doubtful; see the notes after them.", "structure": {"cell": {"a": 3.394, "c": 4.834}, "sites": [["Rh", "1a", 0, 0, 0], ["Se", "1b", "1/3", "2/3", 0.2677], ["F", "1c", "2/3", "1/3", 0.7602]], "relaxed_in": "r²SCAN+rVV10", "starting_structure": "a calculated one from the Open Quantum Materials Database"}, "values": {"electron_frohlich_coupling": 0.867, "electron_polaron_binding_meV": 31, "electron_polaron_mass_m_e": 1.3, "hole_frohlich_coupling": 0.773, "hole_polaron_binding_meV": 28, "hole_polaron_mass_m_e": 1.0, "mean_longitudinal_polar_phonon_meV": 35}, "ground_state": {"method": "r²SCAN+rVV10", "program": "dft", "energy_above_hull_meV_per_atom": 0, "magnetic_order": "none"}, "notes_on_the_results": {"notes": ["ε∞ is 9.36 and ε₀ is 15.4, and 1/ε∞ − 1/ε₀, as a mean over directions, is 0.0420. The longitudinal polar modes that screen most lie between 31 and 38 meV.", "Electrons, at K: the conductivity mass is 1.1, and α uses ⟨√m⟩² = 1.1. Summed over the polar modes, α is 0.87, and with a mean phonon of 35 meV the length √(ħ/2mω) is 9.9 Å. The polaron is bound by 31.0 meV, and its mass is 1.3.", "Holes, at Γ: the conductivity mass is 0.85, and α uses ⟨√m⟩² = 0.92. Summed over the polar modes, α is 0.77, and with a mean phonon of 35 meV the length √(ħ/2mω) is 10.8 Å. The polaron is bound by 27.5 meV, and its mass is 1.0. With the band's anisotropy, the coupling is taken to add to the polaron's mass as α = 0.89 would in a round band.", "With so narrow a calculated gap, ε∞ and a light band's mass can be far off, and the polarons' values with them.", "The remaining notes are on the crystal's structure and ground state.", "In our tests on compounds of Rh, Ir, Pd, Pt or Au with oxygen or a halogen, so narrow a gap in r²SCAN+rVV10 was typically 45 to 65% narrower than HSE06's, which may itself be too wide."]}, "run_times": {"this_property": ["r²SCAN+rVV10 finite-difference Γ-point phonons with their ground state (3 atoms, 384 k-points): 22 s on 4 vCPUs (AMD EPYC).", "r²SCAN DFPT permittivity and Born charges with their ground state (3 atoms, 384 k-points, further k-points of its own for the field's response): 13 s on 4 vCPUs (AMD EPYC).", "r²SCAN+rVV10 single point with band energies, 2 runs (3 atoms, 486 k-points): 6 s (bands at 56 k-points) and 7 s (bands at 70 k-points) on 4 vCPUs (AMD EPYC).", "Together these used 3.2 vCPU-minutes."]}}